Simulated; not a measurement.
{"formula": "Bi2O3", "space_group": "Pccn", "property": "Seebeck coefficient against doping and temperature", "of": {"carriers": "electrons"}, "method": {"name": "Boltzmann equation at a constant relaxation time, on HSE06's bands with spin–orbit coupling, as our own script fitted them to its levels and r²SCAN's", "program": "The DFT code and BoltzTraP2 26.3.1", "known_error": "In our only tests with gaps over 1 eV in r²SCAN, on three oxides and TiCoSb, whose gaps reach 2.2 eV, it fell short of all 14 measured coefficients, typically by a third. Our checks add no k-points between the lines that a note describes, so a value can occasionally be off by several times what they show, above all where many bands cross near an edge, as in a supercell."}, "notes": ["Each mass is that of one parabolic band with as many electrons and the same conductivity or Seebeck coefficient.", "The values without an axis are for grains of all orientations side by side.", "While one sign of carrier conducts, the coefficient depends on how the relaxation time changes with energy, and not on its length. The second set of values has scattering in proportion to the density of states, which in doped crystals missed measurements by more, nearly always falling short, and sometimes had the wrong sign.", "Doping only moves the Fermi level in the static crystal's bands, which is crude at 10²¹ per cm³. Phonon drag and polarons are left out, and whether the crystal can be so doped or so heated isn't calculated."], "structure": {"cell": {"a": 5.118, "b": 12.689, "c": 5.602}, "sites": [["Bi", "8e", 0.0418, 0.1261, 0.1823], ["O", "4c", 0.25, 0.25, 0.4902], ["O", "8e", 0.1256, 0.0575, 0.8343]], "relaxed_in": "r²SCAN", "starting_structure": "a measured one from the Crystallography Open Database"}, "values": {"net_doping_per_cm3": [1e+18, 1e+19, 1e+20, 1e+21], "seebeck_coefficient_microvolt_per_K": {"300 K": [-445, -251, -92, -35], "600 K": [-543, -347, -169, -67], "900 K": [-611, -414, -228, -96]}, "seebeck_coefficient_with_scattering_by_density_of_states_microvolt_per_K": {"300 K": [-400, -208, -56, 20], "600 K": [-483, -286, -106, 13], "900 K": [-534, -336, -147, -3]}, "seebeck_coefficient_by_axis_microvolt_per_K": {"a": {"300 K": [-441, -247, -88, -22], "600 K": [-534, -338, -158, -55], "900 K": [-597, -400, -214, -87]}, "b": {"300 K": [-446, -252, -93, -32], "600 K": [-544, -348, -170, -57], "900 K": [-610, -412, -226, -81]}, "c": {"300 K": [-450, -256, -97, -49], "600 K": [-553, -357, -180, -90], "900 K": [-631, -434, -249, -121]}}, "conductivity_over_relaxation_time_1e18_per_ohm_m_s": {"300 K": [0.042, 0.42, 4.0, 31], "600 K": [0.04, 0.4, 3.8, 28], "900 K": [0.036, 0.36, 3.5, 25]}, "conductivity_over_relaxation_time_by_axis_1e18_per_ohm_m_s": {"a": {"300 K": [0.043, 0.43, 3.9, 23], "600 K": [0.039, 0.39, 3.6, 21], "900 K": [0.034, 0.34, 3.1, 19]}, "b": {"300 K": [0.054, 0.54, 5.2, 42], "600 K": [0.052, 0.52, 5.0, 37], "900 K": [0.047, 0.47, 4.5, 32]}, "c": {"300 K": [0.028, 0.28, 2.9, 27], "600 K": [0.028, 0.28, 2.8, 26], "900 K": [0.028, 0.28, 2.7, 24]}}, "fermi_level_above_the_conduction_band_bottom_eV": {"300 K": [-0.07, 0.0, 0.11, 0.38], "600 K": [-0.19, -0.07, 0.08, 0.35], "900 K": [-0.35, -0.17, 0.03, 0.32]}, "conductivity_mass_in_electron_masses": {"300 K": [0.67, 0.68, 0.7, 0.92], "600 K": [0.71, 0.71, 0.73, 1.0], "900 K": [0.78, 0.78, 0.81, 1.1]}, "seebeck_mass_in_electron_masses": {"300 K": [0.69, 0.69, 0.7, 1.2], "600 K": [0.73, 0.74, 0.78, 1.1], "900 K": [0.83, 0.83, 0.88, 1.1]}, "highest_power_factor_over_relaxation_time_1e10_W_per_m_K2_s": {"300 K": 3.9, "600 K": 13, "900 K": 24}, "doping_at_that_power_factor_per_cm3": {"300 K": 5e+20, "600 K": 5e+20, "900 K": 6e+20}, "seebeck_coefficient_at_that_power_factor_microvolt_per_K": {"300 K": -45, "600 K": -87, "900 K": -122}, "with_a_coefficient_of_at_least_100_microvolt_per_K": {"highest_power_factor_over_relaxation_time_1e10_W_per_m_K2_s": {"300 K": 3.6, "600 K": 13}, "doping_at_that_power_factor_per_cm3": {"300 K": 5e+19, "600 K": 4e+20}, "seebeck_coefficient_at_that_power_factor_microvolt_per_K": {"300 K": -132, "600 K": -101}}, "gap_of_these_bands_eV": 3.18}, "ground_state": {"method": "r²SCAN", "program": "dft", "energy_above_hull_meV_per_atom": 0, "magnetic_order": "none"}, "notes_on_the_results": {"notes": ["The bands are r²SCAN's, corrected by a fit to HSE06's own levels at 36 k-points. Near the edges the fit misses a point that is left out of it by about 4 meV, on average.", "The bands have a gap of 3.18 eV, against a gap of 2.61 eV in r²SCAN with spin–orbit coupling.", "The sums count the calculated bands' states within 1.2 eV of the band edges, with BoltzTraP2's limit on the Fermi function's argument (fd._FD_XMAX) set to 60. For the second set, our script finds the mean squared velocity at each energy in bins of 0.005 meV, on up to eight randomly shifted k-meshes.", "BoltzTraP2 interpolated the bands from 459 k-points that symmetry leaves distinct, and misses further points near the edges by about 1 meV. The crystal's lattice planes lie up to 12.7 Å apart, so each k-point near a band edge was put on a line of 16 across the zone, at right angles to those planes. As a check, the sums were repeated with lines of half as many, and with a Fourier series that is smoother from one line to the next, each time with other random shifts. That changes the given tables of Seebeck coefficients and conductivities by 2% or less, with a coefficient's size taken as at least 86 μV/K and at most 500.", "The highest power factor is sought among the dopings of 10¹⁷ to 10²¹ per cm³ that give the coefficient the carriers' own sign, and leave the Fermi level within 0.5 eV of the gap. At 300 and 600 K its coefficient is under 100 μV/K in size, so the carriers' own conduction of heat would leave a poor thermoelectric.", "The remaining notes are on the crystal's structure and ground state.", "Without spin–orbit coupling, a wide gap in r²SCAN of an oxide of Bi is typically within about 10% of the measured edge of absorption."]}, "run_times": {"this_property": ["r²SCAN+SOC single point with band energies, 10 runs (20 atoms, 24 k-points): from 15 s (bands at 4 k-points) to 64 s (bands at 73 k-points) on 16 vCPUs, summing to 7.4 min.", "Gaussian-process model of a hybrid's correction to the bands, 3 runs: 1 to 2 s each on 4 vCPUs (Intel Xeon), summing to 5 s.", "HSE06+SOC single point with band energies, 4 runs (20 atoms, 12 k-points, light settings): from 92 s (bands at 6 k-points) to 2.1 min (bands at 9 k-points) on 32 vCPUs (AMD EPYC), summing to 7.0 min.", "BoltzTraP2, band interpolation and Boltzmann transport, 3 runs (20 atoms, 12 bands): from 14 s (249 irreducible k-points) to 20 s (459 irreducible k-points) on 4 vCPUs (AMD EPYC), summing to 54 s.", "Together these used 5.8 vCPU-hours."]}}